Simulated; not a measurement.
{"formula": "Ba2YHfO6", "space_group": "Fm-3m", "property": "orbital make-up of the electronic states", "method": {"name": "r²SCAN, with Löwdin's projections of the states", "program": "our DFT code", "known_error": "In our tests on 61 crystals, our DFT code and VASP agreed within 0.05 eV on a centre and 1 point on a share nine times in ten, but another choice of orbitals often changes a share by 10 to 60% of itself, and typically moves a centre by 0.1 eV, or by 0.3 for an early metal's d and 0.7 for a metal's p."}, "notes": ["Our DFT code projects the states on free atoms' orbitals, made orthogonal by Löwdin's method, and our own script averages over energy, so counts and shares are approximate.", "A shell's centre is the mean energy of the middle 80% of its filled states, over all its element's atoms, and its marks are the means around their 10% and 90% points. Its count includes its share of the bonds, so a formally empty shell has one too.", "What a shell has below the lowest energy that is counted, as in the 2s bands of N, O and F, is left out, so its count can be short.", "Energies are from the Fermi level, and states are counted down to −12 eV, or −17 for Ba 5p. A shell may have gaps between its marks, so its centre is a mean and needn't be a level. Weight in a distant band can pull a mark far out, and the centre too.", "Densities of states are of both spins, and are converged to about 5%, except beside narrow peaks and in dips. Those at the Fermi level are averaged over about 0.1 eV, so beside a steep edge they take in its tail.", "The rest of the states lies in shells that aren't named, such as most elements' outer s, or in no orbital, as between the atoms. Most metals' empty p shells aren't projected on, so their neighbours' counts and shares take in part of that weight.", "The empty d shell of Ba is projected on for the shares, and not for the counts.", "The d shells of Ba and Y are wide enough to take in part of the neighbours' states, so their weight in the filled states and at the Fermi level can be too high.", "These states are calculated without spin–orbit coupling, which would split Ba 5p and Hf 5d.", "The remaining notes are on the crystal's structure and ground state.", "r²SCAN can give a metal moments that are too large, or that the real one lacks, and can choose the wrong order."], "caution": "The crystal's structure or ground state is in some doubt; see the notes after the results.", "values": {"filled_shells": {"Ba 5p": {"electrons_per_atom": 5.9, "centre_eV": -10.84, "lower_mark_eV": -11.0, "upper_mark_eV": -10.6}, "Y 4d": {"electrons_per_atom": 1.3, "centre_eV": -2.09, "lower_mark_eV": -4.7, "upper_mark_eV": -0.9}, "Hf 5d": {"electrons_per_atom": 1.8, "centre_eV": -2.46, "lower_mark_eV": -3.6, "upper_mark_eV": -1.8}, "O 2p": {"electrons_per_atom": 5.0, "centre_eV": -1.43, "lower_mark_eV": -2.8, "upper_mark_eV": -0.3}}, "states_at_the_fermi_level_per_eV_per_atom": 0.53, "mean_states_per_eV_per_atom_in_ranges_from_the_fermi_level": {"−1.5 to 0 eV": 1.15, "−0.3 to 0 eV": 0.95, "0 to 0.3 eV": 0.33, "0 to 1.5 eV": 0.067}, "shares_at_the_fermi_level_percent": {"O 2p": 95, "Ba 5d": 2, "the rest": 2}, "states_at_the_fermi_level_per_eV_per_atom_of_its_element": {"Ba 5d": 0.045, "Y 4d": 0.025, "Hf 5d": 0.012, "O 2p": 0.84}}, "structure": {"cell": {"a": 8.597}, "sites": [["Ba", "8c", 0.25, 0.25, 0.25], ["Y", "4a", 0, 0, 0], ["Hf", "4b", 0.5, 0.5, 0.5], ["O", "24e", 0.2589, 0, 0]], "relaxed_in": "r²SCAN", "starting_structure": "a calculated one from the Alexandria database"}, "ground_state": {"method": "r²SCAN", "program": "our DFT code", "energy_above_hull_meV_per_atom": 88, "magnetic_order": "ferromagnetic"}, "notes_on_the_results": {"notes": ["Within 1.5 eV of the Fermi level the density of states, per eV and atom and averaged over about 0.1 eV, is highest (1.54) at −0.45 eV. Within 1.5 eV of the Fermi level it is lowest (0.000) at the upper end of that range.", "The remaining notes are on the crystal's structure and ground state.", "The crystal's carriers and moments are those of holes in its anions' p bands. A functional without exact exchange spreads such holes too far, and so can a hybrid on the same symmetric structure. A real crystal would probably trap them, on single anions or in bonds between two, and not be a magnetic metal."]}, "run_times": {"this_property": ["Our DFT code, r²SCAN single point with density of states, 2 runs (10 atoms, 7×7×7 k-mesh, 13×13×13 k-mesh for the density of states, spin-polarised): 17 s each on 16 vCPUs (AMD EPYC).", "Of these, the runs added for the analysis of the shells (methods run: r²SCAN) used 4.5 vCPU-minutes.", "Of these, the runs added for the analysis of the Fermi level (methods run: r²SCAN) used 4.5 vCPU-minutes.", "A calculation may also rest on runs that weren't added for it."]}}